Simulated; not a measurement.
{"formula": "BaAgF4", "space_group": "C2/c", "property": "magnetic ordering temperature, exchange couplings and magnons", "method": {"name": "r²SCAN fit to collinear orders' energies, with a classical Monte Carlo", "program": "The DFT code and UppASD 6.0.2", "known_error": "Our tests had too few crystals with such spins to give its error."}, "notes": ["These values belong to the calculated collinear order, which may well not be the real one, and another order would have others.", "The couplings are from the energies of collinear orders, with the relaxed crystal held. 20 runs were made, in cells of up to 24 atoms. The k-meshes have 24 to 50 points.", "The Curie–Weiss temperature is much rougher than an ordering temperature, and can have the wrong sign where couplings compete.", "A coupling's neighbours are the number of such pairs that an atom of its first site has, on average.", "With the same couplings, quantum spins S would have mean-field and Curie–Weiss temperatures (S + 1)/S times as large as these classical ones.", "The remaining notes are on the crystal's structure and ground state.", "r²SCAN can choose the wrong magnetic order, or give one to a crystal that really has none."], "caution": "Some of these results are doubtful; see the notes after them.", "structure": {"cell": {"a": 10.943, "b": 4.764, "c": 7.81, "beta": 105.99}, "sites": [["Ag", "4c", 0.25, 0.25, 0], ["Ba", "4e", 0, 0.2572, 0.25], ["F", "8f", 0.0501, 0.2474, 0.9341], ["F", "8f", 0.2444, 0.0943, 0.3365]], "relaxed_in": "r²SCAN", "starting_structure": "a calculated one from the Alexandria database"}, "values": {"curie_temperature_K": 11, "mean_field_temperature_K": 21, "curie_weiss_temperature_K": 21, "model_keeps_the_order": true, "magnon_bandwidth_meV": 22, "spin_wave_stiffness_meV_Å2": 16, "exchange_stiffness_pJ_per_m": 0.07, "mean_spins_with_what_they_induce_μB": {"Ag": 1.0}, "chief_couplings": [{"pair": "Ag–Ag", "distance_Å": 4.57, "neighbours": 4, "J_meV": 1.33}, {"pair": "Ag–Ag", "distance_Å": 4.76, "neighbours": 2, "J_meV": 0.08}, {"pair": "Ag–Ag", "distance_Å": 5.78, "neighbours": 2, "J_meV": 0.02}, {"pair": "Ag–Ag", "distance_Å": 5.97, "neighbours": 2, "J_meV": 0.02}, {"pair": "Ag–Ag", "distance_Å": 5.97, "neighbours": 2, "J_meV": 0.0}, {"pair": "Ag–Ag", "distance_Å": 7.49, "neighbours": 4, "J_meV": 0.0}, {"pair": "Ag–Ag", "distance_Å": 7.81, "neighbours": 2, "J_meV": 0.0}, {"pair": "Ag–Ag", "distance_Å": 9.15, "neighbours": 2, "J_meV": -0.09}]}, "ground_state": {"method": "r²SCAN", "program": "dft", "energy_above_hull_meV_per_atom": 43, "magnetic_order": "ferromagnetic", "kind_of_order_is_decided_in_this_method": false}, "notes_on_the_results": {"notes": ["They are fitted to E = −Σ J e·e over pairs of unit vectors, so a positive J favours parallel spins. There are 10 couplings, out to 9.1 Å, which take in those of longer bonds. Of the couplings, 2 are too small to tell from none, and taken as none. The fit has no separate term for 6 bonds within that reach, the shortest at 7.55 Å, so their couplings are either missing or taken in by others. The fit misses the energies by 0.00 meV per spin, where those energies span 5.4 meV per spin. Divalent silver is like divalent copper, for which KCuF₃ came out over four times too warm, and it has hardly been tested here.", "All of one atom's couplings add up to: Ag +5.39 meV.", "In the model this order is stable against every small turn, so no spiral, canting or other order lies lower.", "In one direction its order has next to no stiffness, since its layers or chains are hardly coupled or since couplings cancel, and a lone layer or chain of such spins never quite orders. So the Monte Carlo's figure is only an estimate: the temperature at which the order spreads across the finite sample that was simulated, or across one of its layers. Whether and where the real crystal orders would depend on its anisotropy and on quantum fluctuations, which are left out.", "The magnons are from linear spin-wave theory without anisotropy. Their stiffness is the geometric mean of three principal values that run from 2.0 to 71 meV Å².", "The remaining notes are on the crystal's structure and ground state.", "The crystal lies 43 meV per atom above another structure of this formula, one from OQMD in space group I4/mcm.", "The magnetic order is undecided, since the lowest states are too close to rank with confidence.", "Without a U, the gap in r²SCAN of a compound with moments on an open d shell can be several times too narrow."]}, "run_times": {"this_property": ["r²SCAN single point, 5 runs (spin-polarised): from 12 s (12 atoms, 50 k-points) to 23 s (24 atoms, 24 k-points) on 4 vCPUs (AMD EPYC), summing to 97 s.", "r²SCAN single point, 15 runs (24 atoms, spin-polarised): from 10 s to 16 s (both of those: 30 k-points) on 16 vCPUs (AMD EPYC), summing to 3.2 min.", "UppASD, classical Heisenberg Monte Carlo temperature scan with the model's ground state and spin waves (2 spins and 20 couplings per cell, supercells of some thousands of spins): 39 s on 16 vCPUs (AMD EPYC).", "Together these used 69 vCPU-minutes."]}}